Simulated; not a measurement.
{"title": "Selective deposition: binding and first reactions of nPrCOOH [butanoic acid] on bare Cu(111)", "notation": "A star marks what is bound to the surface.", "series": [{"series": "Selective deposition: nPrCOOH [butanoic acid] on each surface", "what_changes": "the surface"}, {"series": "Selective deposition: each inhibitor on bare Cu(111)", "what_changes": "the inhibitor"}], "method": {"slab": "The slab was cut from the bulk crystal, with 4 atomic layers. The lowest 2 are held at the bulk's places. For this record DFT relaxed all but the 32 held atoms of the slab's 64 (Cu₆₄), in a periodic cell of 10.07 by 10.07 Å at 120° (0.88 nm²) that is 27.5 Å high.", "dft": "Plane-wave PAW DFT, with a cutoff of 540 eV (around which the plane waves fade out), a 4×4 mesh of k-points shifted from Γ by 0.5 and 0.5 of a step, Gaussian smearing of 0.2 eV and a dipole correction. Each gas is one molecule in a box, at the same cutoff. Structures were converged on r²SCAN+rVV10's own forces, to 0.03 eV/Å unless a doubt says otherwise, by our optimiser, in which a learned potential only chooses the next point. Each energy is then a single point with a search for lower electronic states, magnetic ones included. The values in optB88-vdW, rev-vdW-DF2 and RPBE are such single points on r²SCAN+rVV10's structures, and not those methods' own minima or saddles. RPBE has no dispersion term, so can put a state that dispersion binds, as it does a large adsorbed molecule, far too high.", "search_for_poses": "Poses of the whole molecule were proposed by the learned potential PET-MAD-S 1.6.0 and another learned potential, from 240 starts and by brief heating. DFT relaxed 6 of the lowest. The bound state is the lowest that stayed whole, of those and of the reactions' own starts, and a lower one may exist.", "search_for_reactions": "The sorts of reaction were chosen by rule, from the molecule's groups and the face's sites. Each was searched with the potential PET-MAD (PET-MAD-S 1.6, learned from r²SCAN without spin), with D3(BJ) added, from many docked starts at a few sites of each kind and from the lowest poses, by climbing from half-made bonds and by driving them. DFT followed the likeliest paths of the likeliest sorts, going by their tops and by how firmly their products are held. A product is its own path's, and a lower one may lie at another site. A saddle has a negative curvature in DFT, and was followed down on both sides. No barrier was searched for between the gas, the bound state and a path's own start. A lower path, or another reaction altogether, may exist.", "warnings": "The optimiser's points go through the program's interface for dynamics, which can warn of a trajectory's energy whenever the search jumps to an unrelated structure. A real change of electronic state at a given structure shows against its single point, and is then listed as a doubt.", "states": "All of these are r²SCAN+rVV10's, unless a key names another method. An atom's number is its place in the cell, and a bonded neighbour is any atom within about 1.3 times the sum of the covalent radii, which at a saddle can be a mere contact. Energies count from the surface before the step, with any arriving gas far away. An imaginary wavenumber is from DFT's curvature along a direction that the optimiser's model gave, so its size is a lower limit. Where a molecule has no bound empty level, its LUMO is a state of its box. A d band's centre is taken from 10 eV below the Fermi level to 5 eV above. The dipole is the whole cell's, and is positive where its positive end is on top. Lists of vibrations hold the other atoms still, and so can give a smaller imaginary one. Positions are those of the molecule and the atoms that hold it, with the vacuum along +z."}, "known_errors": ["This method's transition states missed our check against measurements: r²SCAN+rVV10 put 18 of 19, mostly of small molecules on silicon and metals, lower against the gas than experiments do, and was off by 0.38 eV on average (76% of their mean size, or 3.7 decades in a rate at 250 °C), and rev-vdW-DF2 by 0.30 eV (59%). A second check judged r²SCAN+rVV10's mean errors by pass marks that we fixed beforehand. Its measurements are mostly of small molecules, and its desorptions mostly of weakly bound ones, near 200 K. The 55 free-energy barriers to desorption from metals were 22% off, mostly too high, which passes, but is no better than guessing one value for all (rev-vdW-DF2 was 30% off, mostly too low, and misses). Without Au and Ag r²SCAN+rVV10's error is 32%, which would miss. The 31 on bare oxides and graphite were 18% off, which passes (rev-vdW-DF2 was 29% off, and misses). The 20 prefactors of desorption were 1.5 decades off, mostly too high, which only just passes, but is no better than guessing one value for all. The 16 free-energy barriers to a first reaction on metals were 26% off, mostly too low, which misses (rev-vdW-DF2 was 26% off, mostly too low, and misses). The 14 free-energy barriers to a layer's decomposition on metals were 51% off, mostly too high, which misses, and is no better than guessing one value for all (rev-vdW-DF2 was 50% off, and misses). The worst was four times too high, in a perfect layer that left its fragments no free site, and 3 more layers gave no value. The 10 chances that a precursor reacts at a collision were 4.2 decades off, too high in 8, which misses, and is no better than guessing one value for all (rev-vdW-DF2 was 4.0 decades off, too high in 8, and misses). About half of those references are our estimates from the dose that saturates a face, whereas the calculation is for its best site. The 12 chances that H₂ or CH₄ reacts at a collision with a metal were 1.6 decades off, too high in 12, which passes (rev-vdW-DF2 was 1.0 decades off, too high in 10, and passes). The 43 full layers' densities were 27% off, which misses. On metals the outcome was right for 42 of 43 molecules that react on heating, and 18 of 27 that leave whole, which misses. Another 5 of its slowest cases hadn't ended. No rate was checked for a precursor of Mo, Ru or Hf, on a native oxide, or for any precursor on a layer.", "In r²SCAN+rVV10, 39 bound states moved by 0.02 eV on average (1% of the binding), and by 0.2 eV at most. The tops of 34 fastest reactions moved by 0.11 eV (11% of the barrier): four were lower by 0.1 to 0.5 eV, and three were higher, the worst by 0.8 and 1.2 eV. Once a slower reaction's top fell by 0.5 eV, which made it the fastest. Both searches share their potentials and their rules for sites, so they can miss the same path.", "Outside the rates, energies are electronic ones, extrapolated to no smearing, with no zero-point, thermal or entropy terms and no spin–orbit coupling. They hold for this slab and coverage, and the slab's size wasn't varied for this case.", "The face is one ideal slab, without steps, defects or impurities other than any that its description names, and it carries one such molecule in each cell.", "These are calculated steps on ideal slabs, and no forecast of whether or where a film grows, even where the methods agree. A rule that we built on such steps called 22 of 50 published cases of selective deposition rightly (44%), where always saying “no selectivity” gets 25."], "binding": {"value": {"quantity": "adsorption energy, which is negative where it binds. With its sign turned it's the barrier to desorption, if none lies in the way of adsorption", "eV": {"r²SCAN+rVV10": -0.82, "optB88-vdW": -0.69, "rev-vdW-DF2": -0.58, "RPBE": 0.27}, "agreement": "The slab's 3 methods with dispersion agree on the sign, and span 0.24 eV, or 29% of r²SCAN+rVV10's value. RPBE, without dispersion, has the opposite sign to r²SCAN+rVV10."}, "relaxed_poses_above_the_lowest_in_r²SCAN+rVV10_eV": "0.00, 0.00, 0.00, 0.00, 0.01, 0.01. These are the relaxations' own energies, before any search for a lower magnetic state.", "held_by": "1 bond between its O and the face's Cu", "shortest_distances_Å": {"its O to the face's Cu": 2.07}, "states": {"the surface alone": {"bonded_neighbours_Å": {"Cu49": "9 Cu at 2.50 to 2.52", "Cu53": "9 Cu at 2.50 to 2.52"}, "bader_charges_e": {"Cu49": -0.03, "Cu53": -0.03}, "work_function_eV": 4.93, "d_band_centres_from_the_fermi_level_eV": {"Cu49": -2.64, "Cu53": -2.64}, "dipole_e_Å": 0.0}, "the free molecule": {"bonded_neighbours_Å": {"O69": "C68 1.20", "H78": "O70 0.97"}, "bader_charges_e": {"O69": -1.23, "H78": 0.59}, "homo_lumo_gap_eV": {"r²SCAN+rVV10": 6.03}}, "the bound molecule": {"bonded_neighbours_Å": {"Cu49": "9 Cu at 2.48 to 2.55", "Cu53": "O69 2.07, 9 Cu at 2.53 to 2.57", "O69": "C68 1.23, Cu53 2.07", "H78": "O70 0.99"}, "bader_charges_e": {"Cu49": -0.07, "Cu53": 0.18, "O69": -1.25, "H78": 0.57, "sum over the atoms from the gas": -0.05}, "work_function_eV": 3.85, "dipole_e_Å": 0.53}}, "vibrations": {"method": "r²SCAN+rVV10, harmonic, with imaginary wavenumbers written as negative", "moving_atoms": "C4H8O2", "zero_point_energy_less_the_reactants_eV": -0.0, "wavenumbers_per_cm": [3241, 3102, 3096, 3074, 3049, 3036, 3025, 2976, 1671, 1487, 1479, 1470, 1462, 1409, 1400, 1359, 1324, 1273, 1238, 1199, 1108, 1089, 1049, 911, 892, 871, 779, 722, 657, 586, 464, 384, 298, 216, 140, 120, 97, 59, 51, 37, 24, -10]}, "positions_Å": "Cu49 -0.03 5.81 12.11; Cu53 2.50 5.81 12.24; C65 1.18 8.83 15.74; C66 2.41 8.15 16.31; C67 2.18 6.65 16.54; C68 1.94 5.95 15.23; O69 2.71 6.09 14.29; O70 0.85 5.22 15.19; H71 1.36 9.89 15.55; H72 0.88 8.39 14.78; H73 0.32 8.74 16.41; H74 2.69 8.60 17.26; H75 3.26 8.27 15.63; H76 3.08 6.20 16.98; H77 1.34 6.47 17.21; H78 0.74 4.85 14.28"}, "reactions": [{"sort": "scission of its O–H bond", "equation": "nPrCOOH → C₄H₇O₂* + H*, by O–H scission", "reacting_bonds": {"where_the_path's_search_began": "with the molecule's H brought to a Cu atom bonded to nine Cu, and its O to a Cu atom bonded to nine Cu", "bonds_to_break": ["O70–H78"], "pairs_that_the_search_drew_together": ["H78–Cu60", "O69–Cu59"]}, "outcome": "One saddle was found on the path. The product has a lower form, which a learned potential found and DFT relaxed, and the way to it wasn't calculated. The reaction energy is that form's.", "values": [{"quantity": "barrier, from the bound molecule to the highest saddle", "eV": {"r²SCAN+rVV10": 0.67, "optB88-vdW": 0.75, "rev-vdW-DF2": 0.73, "RPBE": 0.95}, "agreement": "The slab's 3 methods with dispersion span 0.08 eV, or 12% of r²SCAN+rVV10's value."}, {"quantity": "energy of the highest saddle, from the reactants apart", "eV": {"r²SCAN+rVV10": -0.15, "optB88-vdW": 0.06, "rev-vdW-DF2": 0.14, "RPBE": 1.21}, "agreement": "The slab's 3 methods with dispersion disagree on the sign, and span 0.29 eV, or 193% of r²SCAN+rVV10's value. RPBE, without dispersion, has the opposite sign to r²SCAN+rVV10."}, {"quantity": "reaction energy with all the products on the surface, from the reactants apart", "eV": {"r²SCAN+rVV10": -1.3, "optB88-vdW": -0.94, "rev-vdW-DF2": -0.83, "RPBE": 0.23}, "agreement": "The slab's 3 methods with dispersion agree on the sign, and span 0.47 eV, or 36% of r²SCAN+rVV10's value. RPBE, without dispersion, has the opposite sign to r²SCAN+rVV10."}], "states": [{"state": "the path's start", "is": "a minimum", "energy_eV": -0.82, "lengths_Å": {"O70–H78": 0.99, "H78–Cu60": 2.5, "O69–Cu59": 2.07}, "bonded_neighbours_Å": {"Cu59": "O69 2.07, 9 Cu at 2.53 to 2.57", "Cu60": "9 Cu at 2.49 to 2.54", "O69": "C68 1.23, Cu59 2.07", "O70": "H78 0.99, C68 1.32", "H78": "O70 0.99"}, "bader_charges_e": {"Cu59": 0.18, "Cu60": -0.09, "O69": -1.25, "O70": -1.18, "H78": 0.57, "sum over the atoms from the gas": -0.05}, "work_function_eV": 3.86, "dipole_e_Å": 0.53}, {"state": "the saddle", "is": "a saddle", "energy_eV": -0.15, "lengths_Å": {"O70–H78": 1.47, "H78–Cu60": 1.88, "O69–Cu59": 2.02}, "imaginary_wavenumber_per_cm": 1067, "bonded_neighbours_Å": {"Cu59": "O69 2.02, 9 Cu at 2.48 to 2.60", "Cu60": "9 Cu at 2.48 to 2.55", "O69": "C68 1.28, Cu59 2.02", "O70": "C68 1.26", "H78": "none"}, "bader_charges_e": {"Cu59": 0.22, "Cu60": 0.03, "O69": -1.25, "O70": -1.15, "H78": 0.07, "sum over the atoms from the gas": -0.54}, "work_function_eV": 4.29, "dipole_e_Å": 0.32}, {"state": "the path's end", "is": "a minimum", "energy_eV": -0.82, "lengths_Å": {"O70–H78": 3.17, "H78–Cu60": 1.67, "O69–Cu59": 2.16}, "bonded_neighbours_Å": {"Cu59": "H78 1.77, O69 2.16, 9 Cu at 2.48 to 2.67", "Cu60": "H78 1.67, 9 Cu at 2.47 to 2.56", "O69": "C68 1.35, Cu58 2.02, Cu63 2.03, Cu59 2.16", "O70": "C68 1.21", "H78": "Cu60 1.67, Cu64 1.74, Cu59 1.77"}, "bader_charges_e": {"Cu59": 0.25, "Cu60": 0.09, "O69": -1.23, "O70": -1.22, "H78": -0.3, "sum over the atoms from the gas": -0.99}, "work_function_eV": 4.57, "dipole_e_Å": 0.18, "other_bonds_since_the_reactants": "Cu58–O69, Cu59–H78, Cu63–O69 and Cu64–H78 formed"}, {"state": "the settled product", "bonded_neighbours_Å": {"Cu59": "H78 1.73, 9 Cu at 2.50 to 2.55", "Cu60": "H78 1.72, 9 Cu at 2.50 to 2.56", "O69": "C68 1.27, Cu62 1.96", "O70": "C68 1.26, Cu63 1.97", "H78": "Cu60 1.72, Cu59 1.73, Cu64 1.73"}, "bader_charges_e": {"Cu59": 0.1, "Cu60": 0.09, "O69": -1.23, "O70": -1.23, "H78": -0.3}, "work_function_eV": 4.34, "dipole_e_Å": 0.3}], "vibrations_at_its_top": {"method": "r²SCAN+rVV10, harmonic, with imaginary wavenumbers written as negative", "moving_atoms": "C4H8O2", "zero_point_energy_less_the_reactants_eV": -0.22, "wavenumbers_per_cm": [3101, 3090, 3064, 3042, 3035, 3009, 2964, 1544, 1485, 1477, 1468, 1459, 1399, 1388, 1350, 1330, 1270, 1225, 1105, 1088, 1051, 955, 899, 882, 831, 781, 707, 636, 627, 479, 396, 313, 226, 198, 154, 124, 86, 67, 42, 32, 13, -1070]}, "positions_Å": {"the saddle": "Cu59 7.51 1.48 12.18; Cu60 6.30 3.65 12.18; C65 11.20 1.49 15.60; C66 10.20 0.40 15.99; C67 8.79 0.95 16.18; C68 8.23 1.49 14.89; O69 8.15 0.67 13.91; O70 7.89 2.70 14.81; H71 12.20 1.08 15.46; H72 10.92 1.97 14.66; H73 11.25 2.27 16.36; H74 10.52 -0.08 16.92; H75 10.18 -0.38 15.22; H76 8.12 0.15 16.51; H77 8.77 1.75 16.93; H78 7.57 3.00 13.40", "the settled product": "Cu59 7.52 1.46 12.17; Cu60 6.28 3.64 12.18; Cu62 6.29 7.97 12.22; Cu63 10.07 1.47 12.22; Cu64 8.79 3.66 12.17; C65 13.39 1.71 15.75; C66 12.66 0.59 16.49; C67 11.15 0.60 16.23; C68 10.88 0.47 14.75; O69 11.34 -0.57 14.18; O70 10.27 1.41 14.17; H71 14.46 1.71 15.96; H72 13.28 1.59 14.66; H73 12.99 2.69 16.01; H74 12.82 0.70 17.57; H75 13.07 -0.38 16.20; H76 10.68 -0.25 16.74; H77 10.69 1.52 16.58; H78 7.54 2.91 13.11"}}, {"sort": "scission of one of its C–H bonds", "equation": "nPrCOOH → C₄H₇O₂* + H*, by C–H scission", "reacting_bonds": {"where_the_path's_search_began": "at a C bonded to two C and two H, over one Cu atom", "bonds_to_break": ["C67–H76"], "pairs_that_the_search_drew_together": ["H76–Cu60", "C67–Cu60"]}, "outcome": "One saddle was found on the path. The product has a lower form, which a learned potential found and DFT relaxed, and the way to it wasn't calculated. The reaction energy is that form's.", "values": [{"quantity": "barrier, from the bound molecule to the highest saddle", "eV": {"r²SCAN+rVV10": 1.31, "optB88-vdW": 1.48, "rev-vdW-DF2": 1.41, "RPBE": 1.81}, "agreement": "The slab's 3 methods with dispersion span 0.17 eV, or 13% of r²SCAN+rVV10's value."}, {"quantity": "energy of the highest saddle, from the reactants apart", "eV": {"r²SCAN+rVV10": 0.49, "optB88-vdW": 0.79, "rev-vdW-DF2": 0.83, "RPBE": 2.08}, "agreement": "The slab's 3 methods with dispersion agree on the sign, and span 0.34 eV, or 69% of r²SCAN+rVV10's value. RPBE, without dispersion, has the same sign as r²SCAN+rVV10."}, {"quantity": "reaction energy with all the products on the surface, from the reactants apart", "eV": {"r²SCAN+rVV10": -0.32, "optB88-vdW": 0.12, "rev-vdW-DF2": 0.16, "RPBE": 1.48}, "agreement": "The slab's 3 methods with dispersion disagree on the sign, and span 0.48 eV, or 150% of r²SCAN+rVV10's value. RPBE, without dispersion, has the opposite sign to r²SCAN+rVV10."}], "states": [{"state": "the saddle", "is": "a saddle", "energy_eV": 0.49, "lengths_Å": {"C67–H76": 1.73, "H76–Cu60": 1.64, "C67–Cu60": 2.49}, "imaginary_wavenumber_per_cm": 955, "bonded_neighbours_Å": {"Cu60": "H76 1.64, 9 Cu at 2.49 to 2.59", "C67": "H77 1.09, C68 1.43, C66 1.50", "H76": "Cu60 1.64"}, "bader_charges_e": {"Cu60": 0.13, "C67": -0.09, "H76": -0.12, "sum over the atoms from the gas": -0.45}, "work_function_eV": 4.32, "dipole_e_Å": 0.31, "other_bonds_since_the_reactants": "Cu56–O69 formed"}, {"state": "the settled product", "bonded_neighbours_Å": {"Cu60": "H76 1.73, 9 Cu at 2.48 to 2.55", "C67": "H77 1.09, C68 1.44, C66 1.52, Cu56 2.09", "H76": "Cu60 1.73, Cu64 1.73, Cu59 1.73"}, "bader_charges_e": {"Cu60": 0.1, "C67": -0.14, "H76": -0.3}, "work_function_eV": 4.45, "dipole_e_Å": 0.25}]}], "rates": {"about": "Rates are by transition-state theory, from each named method's energies on r²SCAN+rVV10's structures, with a value for each temperature. The spread is the range of the methods' logarithms. rev-vdW-DF2 and optB88-vdW are close kin, so their agreement shows little. Gases are ideal, with their translation, rigid rotation, symmetry number and spin. Calculated vibrations are r²SCAN+rVV10's harmonic ones, of the whole molecule and of the surface's light atoms that it engages. A small imaginary one counts as real, and any under 50 cm⁻¹ is raised to that. Estimated vibrations come from a rule of ours, which turns a gas's rigid motions into soft vibrations and is fitted to calculated ones, so their prefactors are only typical ones. On 919 calculated states, most of them outside that fit, it misses the free energy's thermal part by 12% on average (about 13-fold in a rate at 280 °C), and by far more with bulky ligands, so it's shifted to match a like calculated state where there is one. Every site is taken to cover 0.2 nm², to match the calculated one, to ignore its neighbours and to trap each molecule that strikes it while it's empty. Desorption follows from that by detailed balance. “At once” marks a constant over kT/h, about 10¹³ s⁻¹, where this theory fails and no spread is given. A reaction's rate is how fast an unreacted site is converted for good, if that were its only reaction. A product can fall back until its by-product leaves, or until a further step uses it up, which is assumed to take a second. Only the time that a site spends unreacted is counted, so a rate can exceed that step's. An H atom that splits off an arriving molecule on a metal is assumed not to return. The rate includes the wait for a molecule, so it can't exceed the collisions, and methods that all reach that limit may still differ on the barrier. Tunnelling, other conformers and a weakly bound molecule's free gliding are left out, so the spread isn't the whole error. These are single steps on an ideal face, and not rates of growth.", "celsius": [150, 250, 350, 450], "gas_pressure_Pa": 10, "log10_collisions_with_a_site_per_second": [4.4, 4.4, 4.4, 4.3], "the_whole_molecule": {"vibrations": "calculated", "entropy_of_adsorption_J_per_mol_K_at_250_C_and_1_bar": -165, "desorption": {"log10_prefactor_per_second_at_250_C": 16.8, "arrhenius_activation_energy_eV_at_250_C": {"r²SCAN+rVV10": 0.74, "rev-vdW-DF2": 0.5, "optB88-vdW": 0.61}, "log10_rate_constant_per_second": {"r²SCAN+rVV10": [7.9, 9.7, 10.8, 11.6], "rev-vdW-DF2": [10.8, 11.9, 12.7, "at once"], "optB88-vdW": [9.5, 10.9, 11.9, 12.5], "spread": [2.9, 2.2, 1.9, null]}}, "log10_share_of_sites_taken_if_it_did_not_react": {"r²SCAN+rVV10": [-3.5, -5.3, -6.4, -7.3], "rev-vdW-DF2": [-6.3, -7.5, -8.3, -8.9], "optB88-vdW": [-5.1, -6.6, -7.5, -8.2], "spread": [2.8, 2.2, 1.9, 1.6]}}, "reactions": [{"equation": "nPrCOOH → C₄H₇O₂* + H*, by O–H scission", "note": "By r²SCAN+rVV10 at 150 °C its H could return within a second, so its rate holds only if that H is carried off.", "vibrations": "calculated", "over_its_transition_state_from_the_bound_molecule": {"log10_prefactor_per_second_at_250_C": 12.8, "arrhenius_activation_energy_eV_at_250_C": {"r²SCAN+rVV10": 0.49, "rev-vdW-DF2": 0.55, "optB88-vdW": 0.57}, "log10_rate_constant_per_second": {"r²SCAN+rVV10": [7.1, 8.2, 8.9, 9.5], "rev-vdW-DF2": [6.3, 7.6, 8.4, 9.0], "optB88-vdW": [6.1, 7.3, 8.2, 8.9], "spread": [1.0, 0.9, 0.7, 0.6]}}, "log10_reverse_rate_constant_per_second": {"r²SCAN+rVV10": [0.6, 3.1, 4.8, 6.1], "rev-vdW-DF2": [2.6, 4.8, 6.2, 7.3], "optB88-vdW": [2.3, 4.5, 6.0, 7.1], "spread": [2.0, 1.7, 1.4, 1.2]}, "log10_chance_that_a_colliding_molecule_reacts_before_it_leaves": {"r²SCAN+rVV10": [-0.9, -1.5, -1.9, -2.1], "rev-vdW-DF2": [-4.4, -4.4, -4.3, -4.2], "optB88-vdW": [-3.5, -3.6, -3.6, -3.6], "spread": [3.5, 2.9, 2.4, 2.1]}, "log10_rate_per_site_per_second_if_it_were_the_only_reaction": {"r²SCAN+rVV10": [3.5, 2.9, 2.5, 2.2], "rev-vdW-DF2": [0.0, 0.0, 0.1, 0.1], "optB88-vdW": [1.0, 0.8, 0.7, 0.7], "spread": [3.5, 2.9, 2.4, 2.1]}}, {"equation": "nPrCOOH → C₄H₇O₂* + H*, by C–H scission", "note": "By r²SCAN+rVV10 at 150 °C its H could return within a second, so its rate holds only if that H is carried off.", "vibrations": "calculated and estimated", "over_its_transition_state_from_the_bound_molecule": {"log10_prefactor_per_second_at_250_C": 12.8, "log10_rate_constant_per_second": {"r²SCAN+rVV10": [-0.6, 2.0, 3.7, 5.0], "rev-vdW-DF2": [-1.8, 1.0, 2.9, 4.3], "optB88-vdW": [-2.6, 0.3, 2.3, 3.8], "spread": [2.0, 1.7, 1.4, 1.2]}}, "log10_rate_per_site_per_second_if_it_were_the_only_reaction": {"r²SCAN+rVV10": [-4.1, -3.3, -2.7, -2.3], "rev-vdW-DF2": [-8.1, -6.5, -5.4, -4.6], "optB88-vdW": [-7.7, -6.2, -5.2, -4.4], "spread": [4.0, 3.2, 2.7, 2.3]}}]}, "run_times": ["placing of the adsorbate's starts, by geometry alone: 2 s on 4 vCPUs (AMD EPYC).", "relaxations with a learned potential, and not DFT, 2 runs (78 atoms): 4 to 49 s each on one shared H100.", "anneals by molecular dynamics, and relaxations with a learned potential, and not DFT, 3 runs (78 atoms): 27 to 75 s each on one shared H100.", "search for poses with the learned potential PET-MAD-S 1.6.0 and D3 (78 atoms): 809 s on 16 vCPUs (Intel Xeon).", "r²SCAN+rVV10 relaxation, with the learned potential PET-MAD choosing the steps, 9 runs (64 to 78 atoms): 85 to 1,347 s each on 16 vCPUs (AMD EPYC, Intel Xeon).", "r²SCAN+rVV10 single point, with a search for lower electronic states, 10 runs (64 to 78 atoms): 729 to 4,561 s each on 16 vCPUs (AMD EPYC, Intel Xeon).", "r²SCAN+rVV10 relaxation of a molecule in the DFT code, with the learned potential PET-MAD choosing the steps (14 atoms): 45 s on 8 vCPUs (AMD EPYC).", "r²SCAN+rVV10 single point of a molecule in the DFT code, with a search for lower electronic states (14 atoms): 43 s on 8 vCPUs (AMD EPYC).", "search for the step's paths with the learned potential PET-MAD and D3(BJ), 2 runs (78 atoms): 1,101 to 2,526 s each on 16 vCPUs (AMD EPYC).", "r²SCAN+rVV10 search for saddles and their ends in the DFT code, with the learned potential PET-MAD choosing the steps, 2 runs (78 atoms): 4,335 to 4,374 s each on 16 vCPUs (AMD EPYC).", "rev-vdW-DF2 single point, with a search for lower electronic states, 4 runs (64 to 78 atoms): 259 to 403 s each on 16 vCPUs (AMD EPYC).", "optB88-vdW single point, with a search for lower electronic states, 4 runs (64 to 78 atoms): 250 to 852 s each on 16 vCPUs (AMD EPYC, Intel Xeon).", "RPBE single point, with a search for lower electronic states, 4 runs (64 to 78 atoms): 344 to 1,734 s each on 16 vCPUs (AMD EPYC, Intel Xeon).", "rev-vdW-DF2 single point of a molecule in the DFT code, with a search for lower electronic states (14 atoms): 62 s on 8 vCPUs (Intel Xeon).", "optB88-vdW single point of a molecule in the DFT code, with a search for lower electronic states (14 atoms): 17 s on 8 vCPUs (AMD EPYC).", "RPBE single point of a molecule in the DFT code, with a search for lower electronic states (14 atoms): 38 s on 8 vCPUs (Intel Xeon).", "rev-vdW-DF2 single points on 3 structures in the DFT code, with a search for lower electronic states, 2 runs (78 atoms): 1,374 to 1,773 s each on 16 vCPUs (AMD EPYC).", "optB88-vdW single points on 3 structures in the DFT code, with a search for lower electronic states, 2 runs (78 atoms): 1,217 to 1,552 s each on 16 vCPUs (AMD EPYC, Intel Xeon).", "RPBE single points on 3 structures in the DFT code, with a search for lower electronic states, 2 runs (78 atoms): 1,503 to 1,643 s each on 16 vCPUs (AMD EPYC, Intel Xeon).", "r²SCAN+rVV10 force constants by finite differences in the DFT code, 3 runs (78 atoms): 4,299 to 8,814 s each on 16 vCPUs (AMD EPYC, Intel Xeon).", "r²SCAN+rVV10 force constants by finite differences in the DFT code (14 atoms): 401 s on 8 vCPUs (AMD EPYC)."]}